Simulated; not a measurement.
{"formula": "CH6O8P2Pu", "space_group": "P2_1/c", "property": "orbital make-up of the electronic states", "method": {"name": "r²SCAN+rVV10, with Löwdin's projections of the states", "program": "our DFT code", "known_error": "In our tests on 61 crystals, our DFT code and VASP agreed within 0.05 eV on a centre and 1 point on a share nine times in ten, but another choice of orbitals often changes a share by 10 to 60% of itself, and typically moves a centre by 0.1 eV, or by 0.3 for an early metal's d and 0.7 for a metal's p."}, "notes": ["Our DFT code projects the states on free atoms' orbitals, made orthogonal by Löwdin's method, and our own script averages over energy, so counts and shares are approximate.", "A shell's centre is the mean energy of the middle 80% of its filled states, over all its element's atoms, and its marks are the means around their 10% and 90% points. Its count includes its share of the bonds, so a formally empty shell has one too.", "What a shell has below the lowest energy that is counted, as in the 2s bands of N, O and F, is left out, so its count can be short.", "Energies are from the valence-band top, and states are counted down to −12 eV. A shell may have gaps between its marks, so its centre is a mean and needn't be a level. Weight in a distant band can pull a mark far out, and the centre too.", "In reality the 5f states of Pu are much changed by spin–orbit coupling and by correlation, which are left out, so their figures are only a rough guide.", "The shares of the highest filled and the lowest empty state are means over any states that are degenerate with them. Those within 0.3 eV can differ, since a flatter band nearby can outweigh that state.", "The rest of the states lies in shells that aren't named, such as most elements' outer s, or in no orbital, as between the atoms. Most metals' empty p shells aren't projected on, so their neighbours' counts and shares take in part of that weight.", "The d shell of Pu is wide enough to take in part of the neighbours' states, so its weight in the filled states can be too high.", "The remaining notes are on the crystal's structure and ground state.", "A partly filled 5f shell has several states in r²SCAN, and a calculation can end in one that is up to 0.1 eV per atom above the lowest, with another gap and another ranking of the magnetic orders.", "r²SCAN puts the filled 5f levels of plutonium too high and the empty ones too low, so the real gap may be much wider than r²SCAN's, as it was by 1.5 to 2 eV in our tests of three dioxides.", "r²SCAN+rVV10 can choose the wrong magnetic order, or give one to a crystal that really has none."], "caution": "The crystal's structure or ground state is in some doubt; see the notes after the results.", "structure": {"cell": {"a": 5.131, "b": 8.198, "c": 17.078, "beta": 104.67}, "sites": [["Pu", "4e", 0.2275, 0.169, 0.3709], ["H", "4e", 0.0775, -0.019, 0.8434], ["H", "4e", 0.2003, -0.0175, 0.9382], ["H", "4e", 0.2205, 0.7253, 0.5198], ["H", "4e", 0.3038, 0.5721, 0.5694], ["H", "4e", 0.3404, 0.1433, 0.1576], ["H", "4e", 0.396, 0.7234, 0.3817], ["C", "4e", 0.4445, 0.2543, 0.1477], ["P", "4e", 0.224, 0.1123, 0.578], ["P", "4e", 0.3924, 0.6616, 0.7551], ["O", "4e", 0.0235, 0.5718, 0.8915], ["O", "4e", 0.0777, 0.0392, 0.8929], ["O", "4e", 0.1626, 0.7202, 0.2177], ["O", "4e", 0.1441, 0.296, 0.9973], ["O", "4e", 0.2814, 0.4933, 0.7682], ["O", "4e", 0.3609, 0.6411, 0.5306], ["O", "4e", 0.3875, 0.5415, 0.0718], ["O", "4e", 0.4085, 0.1485, 0.7976]], "relaxed_in": "r²SCAN+rVV10", "starting_structure": "a measured one from the Crystallography Open Database"}, "values": {"filled_shells": {"Pu 6d": {"electrons_per_atom": 1.4, "centre_eV": -4.18, "lower_mark_eV": -7.2, "upper_mark_eV": -1.7}, "Pu 5f": {"electrons_per_atom": 4.7, "centre_eV": -0.93, "lower_mark_eV": -3.2, "upper_mark_eV": -0.1}, "H 1s": {"electrons_per_atom": 0.4, "centre_eV": -6.26, "lower_mark_eV": -8.2, "upper_mark_eV": -3.2}, "C 2p": {"electrons_per_atom": 3.6, "centre_eV": -4.29, "lower_mark_eV": -7.1, "upper_mark_eV": -1.3}, "P 3p": {"electrons_per_atom": 1.2, "centre_eV": -5.24, "lower_mark_eV": -6.4, "upper_mark_eV": -3.2}, "O 2p": {"electrons_per_atom": 4.9, "centre_eV": -3.26, "lower_mark_eV": -7.0, "upper_mark_eV": -1.1}}, "shares_within_0.3_eV_of_the_valence_band_top_percent": {"Pu 5f": 64, "O 2p": 31, "C 2p": 1, "the rest": 3}, "shares_within_0.3_eV_of_the_conduction_band_bottom_percent": {"Pu 5f": 88, "O 2p": 8, "the rest": 3}, "shares_of_the_highest_filled_state_percent": {"Pu 5f": 56, "O 2p": 38, "C 2p": 3, "the rest": 3}, "shares_of_the_lowest_empty_state_percent": {"Pu 5f": 92, "O 2p": 5, "the rest": 2}, "other_spins_edge_below_the_valence_band_top_eV": 0.62, "other_spins_edge_above_the_conduction_band_bottom_eV": 0.95, "top_and_bottom_have_opposite_spins": false}, "ground_state": {"method": "r²SCAN+rVV10", "program": "our DFT code", "energy_above_hull_meV_per_atom": 68, "magnetic_order": "ferromagnetic", "kind_of_order_is_decided_in_this_method": false}, "notes_on_the_results": {"notes": ["The remaining notes are on the crystal's structure and ground state.", "The ground state's moments on plutonium are the spins alone, without the orbital moments that spin–orbit coupling brings. The real moments on plutonium, and their order, may be quite different, or they may vanish.", "The magnetic order is undecided, since the lowest states are too close to rank with confidence."]}, "run_times": {"this_property": ["Our DFT code, r²SCAN+rVV10 single point with density of states (72 atoms, 45 k-points, 308-point k-mesh for the density of states, spin-polarised): 13 min on 16 vCPUs (AMD EPYC)."]}}